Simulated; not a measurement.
{"formula": "TiGeO4", "space_group": "I-4m2", "property": "orbital make-up of the electronic states", "method": {"name": "r²SCAN, with Löwdin's projections of the states", "program": "our DFT code", "known_error": "In our tests on 61 crystals, our DFT code and VASP agreed within 0.05 eV on a centre and 1 point on a share nine times in ten, but another choice of orbitals often changes a share by 10 to 60% of itself, and typically moves a centre by 0.1 eV, or by 0.3 for an early metal's d and 0.7 for a metal's p."}, "notes": ["Our DFT code projects the states on free atoms' orbitals, made orthogonal by Löwdin's method, and our own script averages over energy, so counts and shares are approximate.", "A shell's centre is the mean energy of the middle 80% of its filled states, over all its element's atoms, and its marks are the means around their 10% and 90% points. Its count includes its share of the bonds, so a formally empty shell has one too.", "What a shell has below the lowest energy that is counted, as in the 2s bands of N, O and F, is left out, so its count can be short.", "Energies are from the valence-band top, and states are counted down to −12 eV, or −17 for Ge 4s. A shell may have gaps between its marks, so its centre is a mean and needn't be a level. Weight in a distant band can pull a mark far out, and the centre too.", "The shares of the highest filled and the lowest empty state are means over any states that are degenerate with them. Those within 0.3 eV can differ, since a flatter band nearby can outweigh that state.", "The rest of the states lies in shells that aren't named, such as most elements' outer s, or in no orbital, as between the atoms. Most metals' empty p shells aren't projected on, so their neighbours' counts and shares take in part of that weight.", "The remaining notes are on the crystal's structure and ground state.", "The gap in r²SCAN is typically 20 to 30% too narrow, by our tests."], "structure": {"cell": {"a": 3.702, "c": 9.611}, "sites": [["Ti", "2a", 0, 0, 0], ["Ge", "2c", 0, 0.5, 0.25], ["O", "4e", 0, 0, 0.2089], ["O", "4f", 0, 0.5, 0.0539]], "relaxed_in": "r²SCAN", "starting_structure": "a calculated one from the Alexandria database"}, "values": {"filled_shells": {"Ti 3d": {"electrons_per_atom": 1.9, "centre_eV": -3.16, "lower_mark_eV": -5.3, "upper_mark_eV": -1.3}, "Ge 4s": {"electrons_per_atom": 0.6, "centre_eV": -7.31, "lower_mark_eV": -8.9, "upper_mark_eV": -3.4}, "Ge 4p": {"electrons_per_atom": 0.9, "centre_eV": -4.52, "lower_mark_eV": -6.6, "upper_mark_eV": -2.3}, "O 2p": {"electrons_per_atom": 4.9, "centre_eV": -2.52, "lower_mark_eV": -5.6, "upper_mark_eV": -0.6}}, "shares_within_0.3_eV_of_the_valence_band_top_percent": {"O 2p": 93, "Ti 3d": 5, "the rest": 1}, "shares_within_0.3_eV_of_the_conduction_band_bottom_percent": {"Ti 3d": 96, "O 2p": 4}, "shares_of_the_highest_filled_state_percent": {"O 2p": 92, "Ti 3d": 7, "the rest": 1}, "shares_of_the_lowest_empty_state_percent": {"Ti 3d": 100}}, "ground_state": {"method": "r²SCAN", "program": "our DFT code", "energy_above_hull_meV_per_atom": 57, "magnetic_order": "none"}, "run_times": {"this_property": ["Our DFT code, r²SCAN single point with density of states (6 atoms, 7×7×7 k-mesh, 16×16×16 k-mesh for the density of states): 28 s on 4 vCPUs (AMD EPYC)."]}}